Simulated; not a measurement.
{"formula": "CaZn2MnF8", "space_group": "I-4", "property": "magnetic ground state among collinear orders", "method": {"name": "r²SCAN+U (U = 1.7 eV on Mn)", "program": "dft", "known_error": "On oxides and halides with a U in our tests, it told rightly whether a magnet has a net moment or is an antiferromagnet in 158 of 184, missed measured ordered moments by 0.3 μB on average, and gave an order to 10 of 11 that really have none. Its competing phases and elements may have used any of our builds. Put on one zero, their energies agreed within 0.13 meV per atom in nine of ten, but about one magnetic run in fifty ended in another state."}, "notes": ["The moments are spins alone, and a site's is that within a sphere whose radius is about 0.4 of its atom's shortest bond.", "In our tests on five chlorides and bromides, the gap in r²SCAN with a U was up to 1.5 eV too narrow. We have tested no fluoride, whose gap may be several eV too narrow."], "caution": "Some of these results are doubtful; see the notes after them.", "structure": {"cell": {"a": 5.18, "c": 10.783}, "sites": [["Ca", "2a", 0, 0, 0], ["Zn", "2b", 0, 0, 0.5], ["Zn", "2c", 0, 0.5, 0.25], ["Mn", "2d", 0, 0.5, 0.75], ["F", "8g", 0.1806, 0.2619, 0.5928], ["F", "8g", 0.1931, 0.7624, 0.1627]], "relaxed_in": "r²SCAN+U (U = 1.7 eV on Mn)", "starting_structure": "a calculated one from the Alexandria database"}, "values": {"magnetic_order": "ferromagnetic", "kind_of_order_is_decided_in_this_method": false, "net_moment_μB_per_formula_unit": 5.0, "magnetisation_T": 0.4, "site_moments_μB": {"Mn": 4.39}, "list_of_orders": [{"order": "spins opposed in half of the Mn–Mn pairs at 5.18 Å and half at 6.52 Å", "energy_meV_per_magnetic_atom": -0.1}, {"order": "spins opposed in all of the Mn–Mn pairs at 5.18 Å and half at 6.52 Å", "energy_meV_per_magnetic_atom": -0.1}, {"order": "parallel spins", "energy_meV_per_magnetic_atom": 0}, {"order": "spins opposed in none of the Mn–Mn pairs at 5.18 Å and all at 6.52 Å", "energy_meV_per_magnetic_atom": 0.0}]}, "ground_state": {"method": "r²SCAN+U", "program": "dft", "energy_above_hull_meV_per_atom": 27}, "notes_on_the_results": {"notes": ["By their coarse meshes of k-points, the list's energies can be several meV off.", "The lowest orders that were compared lie within 1 meV per magnetic atom of each other, so in this method the crystal would order only below about 10 K, if at all, unless other pairs of spins couple more strongly.", "In a separate calculation of its elastic constants at 0 K, a strain lowered the structure's energy, so it came out mechanically unstable. These values are for it undistorted.", "The magnetic order is undecided, since the lowest states are too close to rank with confidence. One of them has opposed spins and no net moment, and the values are for another.", "No state is clearly lower than this one, of those found from four collinear starts. The list's distances and energies, per Mn, are from rougher runs with fewer k-points, on the structure relaxed from parallel spins. With the full k-points, and relaxed only where that promised a gain, the best other state lies 0.1 meV per Mn lower. That is so slight that parallel spins are shown by convention. The gap depends on the order: in r²SCAN+U and on the same k-points, another state, with opposed spins and no net moment, has a gap that is 0.17 eV wider."]}}